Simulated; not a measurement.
{"formula": "LaCuGaAl2", "space_group": "Imm2", "property": "plasma frequency and Fermi velocity", "method": {"name": "r²SCAN", "program": "The DFT code and BoltzTraP2 26.3.1", "known_error": "In our tests on 28 metals, its plasma frequencies missed the measured ones by 13% in the median and were mostly too high, most of all in the magnets Fe and FeSn, at 1.7 and 2.6 times the measured."}, "notes": ["BoltzTraP2 interpolated the bands from 320 irreducible k-points. The sums over the Fermi surface are at 300 K, without spin–orbit coupling. The plasma frequency is Drude's, unscreened. All electrons are taken to have one mean free path λ, which isn't calculated. Correlations that make electrons heavier are left out."], "values": {"plasma_frequency_eV": 4.45, "rms_fermi_velocity_1e5_m_per_s": 7.16, "resistivity_times_mean_free_path_1e-16_ohm_m2": 19.5, "lowest_plasma_frequency_eV": 3.86, "highest_plasma_frequency_eV": 4.84, "resistivity_times_mean_free_path_along_best_axis_1e-16_ohm_m2": 17.2, "resistivity_times_mean_free_path_along_worst_axis_1e-16_ohm_m2": 22.9}, "structure": {"cell": {"a": 4.269, "b": 4.299, "c": 10.56}, "sites": [["La", "2a", 0, 0, 0], ["Cu", "2a", 0, 0, 0.3679], ["Ga", "2b", 0, 0.5, 0.2504], ["Al", "2a", 0, 0, 0.5978], ["Al", "2b", 0, 0.5, 0.752]], "relaxed_in": "r²SCAN", "starting_structure": "a calculated one from the Alexandria database"}, "ground_state": {"method": "r²SCAN", "program": "dft", "energy_above_hull_meV_per_atom": 33, "magnetic_order": "none"}, "notes_on_the_results": {"notes": ["The plasma frequency is 4.84 eV along a, 4.61 along b and 3.86 along c, with a root mean square of 4.45. On their own k-mesh, these sums have 0.29 states per eV and atom at the Fermi level.", "The resistivity times λ is 17.2 × 10⁻¹⁶ Ω m² along a, 19.3 along b and 22.9 along c, with a harmonic mean of 19.5."]}, "run_times": {"this_property": ["r²SCAN single point with band energies, 3 runs (5 atoms, 480 k-points): from 21 s (bands at 152 k-points) to 35 s (bands at 320 k-points) on 4 vCPUs (AMD EPYC), summing to 80 s.", "BoltzTraP2, band interpolation and Boltzmann transport, 2 runs (5 atoms, 3 bands): 6 s (152 irreducible k-points) and 7 s (320 irreducible k-points) on 4 vCPUs (AMD EPYC).", "Together these used 6.2 vCPU-minutes."]}}